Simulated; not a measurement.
{"formula": "Sr2MgIr2", "space_group": "Immm", "property": "relaxed structure and formation energy", "method": {"name": "r²SCAN", "program": "our DFT code", "known_error": "On alloys and other crystals with few anions or none in our tests, it missed measured formation enthalpies by 0.05 eV per atom and volumes by 1.5% on average. Its competing phases and elements may have used any of our builds. Put on one zero, their energies agreed within 0.13 meV per atom in nine of ten, but about one magnetic run in fifty ended in another state."}, "notes": ["The values with spin–orbit coupling rest on a further run, with no atom moved and the spins started along c. All the others leave it out. In our tests on six compounds, our DFT code and VASP differed by 0.01 eV per atom on average in the coupling's effect on the formation energy.", "The hull is built from a list of measured and predicted phases of these elements, in the same method. Most of those were relaxed by a learned potential and then loosely by DFT, which in a few left the potential's cell as it was.", "In our tests the cohesive energies of 22 transition metals missed by 0.4 eV per atom on average, and a compound carries its elements' errors in proportion.", "The states at the Fermi level are averaged over about 0.1 eV.", "The formation energy is relative to fcc Sr (ferromagnetic in r²SCAN, unlike the real metal; the moments lower that metal by about 8 meV per Sr atom), hcp Mg and fcc Ir.", "Our list of phases has no other structure of this formula, so none was compared.", "The magnetic orders were compared without spin–orbit coupling, which is strong on Ir, and can change which is lowest."], "caution": "Some of these results are doubtful; see the notes after them.", "values": {"formation_energy_eV_per_atom": -0.3, "energy_above_hull_meV_per_atom": 46, "cohesive_energy_eV_per_atom": 4.21, "band_gap_eV": 0.0, "states_at_fermi_level_per_eV_per_atom": 0.54, "unenhanced_sommerfeld_coefficient_mJ_per_K2_per_mol_of_atoms": 1.27, "density_g_per_cm3": 8.09, "volume_Å3_per_atom": 23.97, "magnetic_order": "ferromagnetic", "kind_of_order_is_decided_in_this_method": false, "net_moment_μB_per_formula_unit": 0.64, "formation_energy_with_spin_orbit_eV_per_atom": -0.29, "band_gap_with_spin_orbit_eV": 0.0, "states_at_fermi_level_with_spin_orbit_per_eV_per_atom": 0.59, "dimensions_of_bonding": 3, "is_polar": false, "nearest_neighbours_Å": {"Ir–Ir": 2.55, "Mg–Ir": 2.71, "Sr–Ir": 3.2}, "neighbours": {"Sr": "6 Ir (4 at 3.20 and 2 at 3.26 Å), 4 Mg (2 at 3.38 and 2 at 3.66 Å) and 5 Sr (4 at 3.72 and 1 at 3.80 Å)", "Mg": "4 Ir at 2.71 Å and 8 Sr (4 at 3.38 and 4 at 3.66 Å) [icosahedron]", "Ir": "2 Ir at 2.55 and 3.03 Å, 2 Mg at 2.71 Å and 6 Sr (4 at 3.20 and 2 at 3.26 Å)"}, "lowest_mixture_of_other_formulas": [{"formula": "SrIr", "space_group": "P6_3/mmc", "share_of_atoms": 0.6, "formation_energy_eV_per_atom": -0.361, "structure_is_by_analogy": true}, {"formula": "SrMg2Ir", "space_group": "Cmcm", "share_of_atoms": 0.4, "formation_energy_eV_per_atom": -0.323, "structure_is_from": "OQMD"}], "energy_above_that_mixture_meV_per_atom": 46}, "structure": {"cell": {"a": 4.482, "b": 5.587, "c": 9.57}, "sites": [["Sr", "4i", 0, 0, 0.3017], ["Mg", "2b", 0, 0.5, 0.5], ["Ir", "4g", 0, 0.2714, 0]], "relaxed_in": "r²SCAN", "before_relaxation": {"source": "a calculated one from the Alexandria database", "space_group": "Immm", "cell": {"a": 4.506, "b": 5.648, "c": 9.563}, "sites": [["Sr", "4i", 0, 0, 0.301], ["Mg", "2b", 0, 0.5, 0.5], ["Ir", "4g", 0, 0.2719, 0]]}}, "notes_on_the_results": {"notes": ["DFT reaches this structure both by itself and after a learned potential has taken the relaxation's first steps. No distortion of lower symmetry was looked for, except any that an order of spins or orbitals brings, so the crystal may be unstable against one.", "The magnetic order is undecided, since the lowest states are too close to rank with confidence. DFT often gives a metal weak moments that the real one lacks, so this one's may not be real.", "Spin–orbit coupling takes its largest spin moment from 0.33 to 0.22 μB."]}, "run_times": {"relaxation_and_ground_state": ["The learned potential PET-MAD, first guess at the structure, which DFT may not use (5 atoms): 11 s on 4 vCPUs (Intel Xeon).", "Our DFT code, r²SCAN single point, 7 runs: from 7 s (5 atoms, 256 k-points, light settings) to 24 s (5 atoms, 784 k-points, spin-polarised) on 4 vCPUs (AMD EPYC), summing to 87 s.", "Our DFT code, r²SCAN single point, 8 runs (spin-polarised): from 7 s (10 atoms, 128 k-points, light settings) to 16 s (10 atoms, 480 k-points) on 16 vCPUs (AMD EPYC), summing to 75 s.", "Our DFT code, r²SCAN relaxation, 2 runs (5 atoms, 320 k-points, spin-polarised): 9 s (3 steps) and 16 s (8 steps) on 16 vCPUs (AMD EPYC).", "Our DFT code, r²SCAN relaxation (5 atoms, 128 k-points, spin-polarised, 4 steps): 12 s on 4 vCPUs (AMD EPYC).", "Our DFT code, r²SCAN single point (5 atoms, 256 k-points, spin-polarised, light settings): 50 s on 4 vCPUs (AMD EPYC).", "Our DFT code, r²SCAN single point with band energies (5 atoms, 960 k-points, bands at 322 k-points, spin-polarised): 15 s on 16 vCPUs (AMD EPYC).", "Our DFT code, r²SCAN single point with density of states (5 atoms, 147 k-points, 1,176-point k-mesh for the density of states, spin-polarised): 9 s on 16 vCPUs (AMD EPYC).", "Our DFT code, r²SCAN+SOC single point with density of states (5 atoms, 147 k-points, 1,176-point k-mesh for the density of states): 19 s on 16 vCPUs (AMD EPYC).", "Together these used 49 vCPU-minutes."]}}